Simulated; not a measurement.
{"property": "binding of a point defect to a dislocation", "host": "AlAs", "host_structure": "zinc-blende", "dislocation": "perfect 60° dislocation", "burgers_vector": "1/2⟨110⟩, 4.02 Å long", "line": "⟨110⟩", "glide_plane": "{111}", "core": "As core", "form": "glide set, with a 5/7 ring and a single period (rings as seen along the line)", "defect": "Be in place of Al", "series": ["Substitutes for Al, and its vacancy, at the perfect 60° dislocation (As core) in AlAs, by defect", "Be in place of Al at the dislocations of AlAs, by dislocation"], "definition": "The defect's energy in the perfect crystal less that at its best place found at the core, each over the same cell without it, so that a positive value means attraction. The defect is defined by the atoms added and removed, and may take any shape. The main value has the Fermi level at the middle of each method's own gap, and on each side the charge that HSE06 makes stable there, among those found. The cores' own bands keep their filling.", "cell": "A periodic cell of 576 atoms, 16.1 Å long along the line, has two straight dislocations of opposite sign. Each lies 20 Å from the nearest other, and the cell was strained to cancel its mean stress, except along the line. They were begun undissociated, and the cell is too small for widely split partials. The two cores are chemically unlike, and can carry opposite charges, which shifts each one's electrostatic potential. One dislocation takes the defect.", "method": "Plane-wave PAW DFT in our DFT code, at 0 K, with no vibrations or spin–orbit coupling. Every run has a cutoff of 330 eV (the middle of its fade, and below the program's default for many elements), with our DFT code's larger frozen core for As, and Gaussian smearing of 0.01 eV. r²SCAN relaxed the structures, at its own lattice. The values in HSE06 and a dielectric-dependent r²SCAN hybrid (12.1% exact exchange, which is 1/ε∞ in r²SCAN) are single points on those. Each supercell's energy follows our DFT code's search for lower electronic states, magnetic ones included. The reference is a perfect supercell of 576 atoms with the same length along the line. Forces are under 0.02 eV/Å, at the k-point (¼, ¼, ¼). Charged cells have Kumagai and Oba's correction, with r²SCAN's static permittivity (a mean of 10.3), and the two cells are aligned by the potential at the atoms farthest from the cores. A charge counts only where our own test finds its carriers bound to the defect, and not spread through the cell or along a core. A carrier that only a hybrid's own relaxation would trap is missed.", "search": "At the core the learned potential PET-MAD made 55 relaxations, from unlike sites and from random leaps. At each charge of the main search another learned potential relaxed 35 starts. DFT relaxed 31 structures: the lowest of those and some sites picked for their strain or bonding, and at other charges its own lowest and some with a bond opened. The perfect crystal was searched likewise, with 4 in DFT.", "known_errors": "This kind of calculation missed its small check against measurements. In Si, r²SCAN binds neutral O 44% and neutral B 90% more strongly than measured, and neutral Au 53% more weakly, though measurements average over sites. A weaker check of sites, mostly against images of nitride alloys, passed with 9 of 10: in eight cases in GaN, AlN and diamond (four from one experiment) r²SCAN puts the solute on the observed side of the core, as its size alone would, and in GaN it picks the dislocation that gathers more Al, but not the one that gathers more Mg. Binding energies in other hosts, and the charge levels, are unchecked. In 15 repeats, a cell with 1.8 times the atoms changed r²SCAN's binding by 0.025 eV (3%) on average, and by up to 0.08 eV (20%) for a charged dopant in GaAs. In 5, a longer line changed it by 0.016 eV (1%) on average. In 29 random cases, two searches from different seeds, one twice as wide and neither with exchanges of atoms, gave main values within 0.05 eV in 25. For a vacancy and an interstitial in SiC they differed by 0.6 and 0.7 eV (19 and 66%). In 6 cases the energy at some charge differed by over 0.1 eV, so the other charges and the levels are less sure. On 67 bindings in 14 semiconductors, r²SCAN in VASP differed by 0.024 eV (2%) on average, and at most by 0.18 eV (43%), for Cu in InP. That leaves out five in which VASP ended in another spin state, and those in which it gave no value. In 58 tests of r²SCAN, PBEsol and RPBE on small cells, these settings gave forces within 0.5% of those at 600 eV with the default cores.", "doubts": ["A charged defect's binding here includes the electrostatic potential of a charged line, which depends on the distance to the other core, and in a real crystal on its screening."], "charge": {"at_the_core": 1, "in_the_perfect_crystal": -1}, "binding_energy_eV": {"r²SCAN": 0.07, "HSE06": 0.26, "dielectric-dependent r²SCAN hybrid": 0.16}, "agreement": "All find attraction. They span 0.19 eV, or 116% of their mean size.", "by_charge": {"+3": {"r²SCAN at the core": "4 As at 2.28–2.41 Å, 0.0 μB, but not stable while the clean core is neutral, so the core itself may hold these carriers", "r²SCAN in the perfect crystal": "not calculated"}, "+2": {"r²SCAN at the core": "4 As at 2.27–2.40 Å, 1.0 μB, but not stable while the clean core is neutral, so the core itself may hold these carriers", "r²SCAN in the perfect crystal": "not calculated"}, "+1": {"r²SCAN at the core": "4 As at 2.19–2.32 Å, 0.0 μB", "r²SCAN in the perfect crystal": "leaves holes in a band"}, "0": {"r²SCAN at the core": "4 As at 2.20–2.32 Å, 1.0 μB", "r²SCAN in the perfect crystal": "leaves holes in a band"}, "−1": {"r²SCAN at the core": "4 As at 2.20–2.30 Å, 0.0 μB", "r²SCAN in the perfect crystal": "4 As at 2.31 Å, 0.0 μB", "binding_eV": {"r²SCAN": 0.04, "HSE06": 0.03}}}, "charge_levels": {"about": "Transitions between the charges that count, in eV above the perfect crystal's valence edge, so with no shallow, hydrogen-like ones. HSE06 has only the charges that r²SCAN makes stable, or nearly so, in or near its gap, at the core or in the crystal. The core's are given only within the window in which the clean core stays neutral, as judged by the clean array's bands and by opening or forming a bond to trap two carriers, with like trials of one. Here it's narrowed by a deeper trap, which separate runs found by relaxing a guest's charged form without the guest.", "r²SCAN": {"crystal's_gap": 1.81, "in_the_perfect_crystal": "none found", "window": [0.59, 1.35], "at_the_core": {"+1/−1": 0.92}, "binding_eV_with_the_Fermi_level_at_the_window's_ends": [0.7, 0.04]}, "HSE06": {"crystal's_gap": 2.09, "in_the_perfect_crystal": "none found", "window": [0.83, 1.65], "at_the_core": {"+1/−1": 1.16}, "binding_eV_with_the_Fermi_level_at_the_window's_ends": [0.69, 0.03]}}, "by_place": {"about": "r²SCAN's binding at each unlike place that it relaxed, with the charge −1 there and in the perfect crystal.", "columns": ["x from the core's middle (Å)", "y", "the clean site's volume (% over the crystal's)", "nearest atoms", "binding (eV)"], "rows": [[-1.9, -2.7, -5.5, "4 As at 2.20–2.30 Å", 0.04], [-1.1, 0.9, -3.4, "4 As at 2.20–2.28 Å", -0.01], [-8.4, 10.7, 0.1, "4 As at 2.30–2.31 Å", -0.03, "between the dislocations"], [-2.2, 0.8, -3.4, "4 As at 2.22–2.43 Å", -0.07], [4.5, -2.5, -2.2, "4 As at 2.22–2.38 Å", -0.12], [1.2, -2.6, -6.2, "4 As at 2.22–2.31 Å", -0.2], [1.1, 4.0, 9.2, "4 As at 2.30–2.58 Å", -0.24]]}, "structures_in_r²SCAN": {"about": "Of the main states. Atoms are given in Å from the guest, with z along the line, and at the core y normal to {111}. The crystal's nearest neighbours are 2.46 Å apart. A Löwdin charge depends on its basis, and suits only a comparison of the two places.", "clean_core": {"period_ang": 4.02, "in_8.03_ang_of_line": {"rings_of_3_4_5_or_7_atoms": {"5": 2, "7": 6}, "atoms_without_their_four_usual_neighbours": {"As bonded to 2 Al and 1 As": 2, "As bonded to 3 Al and 1 As": 2}}, "shortest_and_longest_bonds_ang": {"Al–As": [2.38, 2.6], "As–As": [2.46, 2.46]}, "least_and_greatest_bond_angle_deg": [81, 135]}, "at_the_core": {"ang_from_the_core's_middle": 3.4, "side": "the extra half-plane's (compressed)", "clean_site's_Voronoi_volume_percent_over_the_crystal's": -5.5, "clean_site's_neighbours": {"As": 4}, "electron's_potential_energy_at_the_clean_site_over_the_far_atoms'_eV": 0.37, "nearest_atoms": "4 As at 2.19–2.32 Å", "ang_off_its_site": 0.09, "host_atoms_that_moved_over_0.3_bonds": 1, "Lowdin_charge_e": 1.39, "moment_added_to_the_cell_muB": 0.0, "charge_correction_eV": 0.07, "atoms": ["Be 0.00 0.00 0.00", "As 0.99 -0.76 1.81", "As -2.12 -0.62 0.05", "As 1.00 -0.86 -1.90", "As 0.37 2.28 0.28", "Al 3.20 -0.03 1.32", "As 2.76 2.23 0.07", "Al -3.20 0.26 -1.88", "Al -3.16 0.27 2.06", "Al -2.31 -3.03 -0.04", "Al 1.10 -3.17 1.82", "Al -0.39 3.52 -1.64", "Al 0.10 -0.03 -3.94", "Al 0.12 0.03 3.95", "Al 1.08 -3.23 -2.15", "Al 3.24 -0.24 -2.45", "Al -0.16 3.52 2.30", "As -2.74 2.72 -1.75", "As 0.61 2.37 -3.53", "As -2.58 2.71 2.28", "As 2.89 2.19 -2.49"]}, "in_the_perfect_crystal": {"nearest_atoms": "4 As at 2.31 Å", "ang_off_its_site": 0.0, "host_atoms_that_moved_over_0.3_bonds": 0, "Lowdin_charge_e": 1.38, "moment_added_to_the_cell_muB": 0.0, "charge_correction_eV": 0.07, "atoms": ["Be 0.00 0.00 0.00", "As 0.00 2.31 0.00", "As -2.17 -0.77 0.00", "As 1.09 -0.77 -1.88", "As 1.09 -0.77 1.89", "Al -1.13 3.24 -1.96", "Al -3.43 -0.01 -1.96", "Al 1.15 -3.21 -1.99", "Al -2.30 -3.21 0.00", "Al -1.13 3.24 1.96", "Al -3.43 -0.01 1.96", "Al 1.15 -3.21 2.00", "Al 2.26 3.24 0.00", "Al 3.41 -0.01 -1.99", "Al 3.41 -0.01 2.00", "Al 0.02 -0.01 -3.96", "Al 0.02 -0.02 3.96"]}}, "run_times": ["r²SCAN relaxation of the host alone in the dipole's cell, with a search for lower electronic states, in our DFT code (576 atoms): 31 s on one H100.", "a search of a defect's sites and shapes, with the learned potential PET-MAD, 2 runs (576 atoms): 175 to 183 s each on 16 vCPUs (AMD EPYC, Intel Xeon).", "r²SCAN relaxation of the defect in the dipole's cell, with a search for lower electronic states, in our DFT code, 31 runs (576 atoms): 28 to 72 s each on one H100.", "relaxations with a learned potential, and not DFT, 8 runs (576 atoms): 4 to 11 s each on one shared H100.", "r²SCAN relaxation of the host after the guest has left, in the dipole's cell, with a search for lower electronic states, in our DFT code, 10 runs (576 atoms): 30 to 62 s each on one H100.", "HSE06 single point of the defect in the dipole's cell, with a search for lower electronic states, in our DFT code, 4 runs (576 atoms): 48 to 53 s each on one H100.", "HSE06 single point of the host alone in the dipole's cell, with a search for lower electronic states, in our DFT code (576 atoms): 49 s on one H100.", "r²SCAN relaxation of carriers that the clean core traps, in the dipole's cell, with a search for lower electronic states, in our DFT code, 8 runs (576 atoms): 31 to 216 s each on one H100.", "HSE06 single point of carriers that the clean core traps, in the dipole's cell, with a search for lower electronic states, in our DFT code, 2 runs (576 atoms): 49 to 68 s each on one H100.", "dielectric-dependent r²SCAN hybrid single point of the defect in the dipole's cell, with a search for lower electronic states, in our DFT code (576 atoms): 71 s on one H100.", "dielectric-dependent r²SCAN hybrid single point of the host alone in the dipole's cell, with a search for lower electronic states, in our DFT code (576 atoms): 70 s on one H100.", "r²SCAN relaxation of the host alone in the perfect supercell, with a search for lower electronic states, in our DFT code (576 atoms): 24 s on one H100.", "r²SCAN relaxation of the defect in the perfect supercell, with a search for lower electronic states, in our DFT code, 4 runs (576 atoms): 31 to 56 s each on one H100.", "HSE06 single point of the defect in the perfect supercell, with a search for lower electronic states, in our DFT code (576 atoms): 53 s on one H100.", "HSE06 single point of the host alone in the perfect supercell, with a search for lower electronic states, in our DFT code (576 atoms): 50 s on one H100.", "dielectric-dependent r²SCAN hybrid single point of the defect in the perfect supercell, with a search for lower electronic states, in our DFT code (576 atoms): 71 s on one H100.", "dielectric-dependent r²SCAN hybrid single point of the host alone in the perfect supercell, with a search for lower electronic states, in our DFT code (576 atoms): 72 s on one H100."]}